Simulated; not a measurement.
{"series": "A molecule breaks one of a surface atom's bonds (the proton's relay: none; the surface: Si(110), with one H on each top Si atom; the site: 1; the bond: to *Si (a back bond); the atom's end groups: H; the atom's bonds to the solid: 3)", "what_changes": "the etchant", "about": "These values are gathered from the members' own records, and the series may have further members that aren't given here. A pair of members is compared in the methods that have both. The methods disagree on it if two put it in opposite orders, each by more than any stated margin, and it's otherwise too close to tell if one is within that margin. Signs are counted likewise. A percentage is null where the mean size is within the margin. Agreement between methods doesn't show that they're right.", "quantities": [{"quantity": "the barrier from the lowest earlier minimum on the surface to the saddle, in eV", "methods_and_checks": [{"for": ["Br₂", "Cl₂", "F₂", "H₂O₂"], "about": "Plane-wave PAW DFT on slabs in VASP 6.6.1, with no zero-point terms. A learned potential proposed the structures, r²SCAN+rVV10 converged them, and any other method is a single point on those. Where 17 saddles from the same search were set against experiments, mostly for small molecules on silicon and metals, r²SCAN+rVV10's energy from the gas was off by 0.38 eV on average (70% of their mean size), and too low in 16. Against seven measured activation energies of eliminations from silanes, halodisilanes and germanes in the gas, r²SCAN+rVV10 with zero-point terms was off by 0.18 eV on average (8%), and missed our mark on the changes between like reactions (0.28 eV off, or about 100% of their mean size). On those molecules ωB97M-V (7%) and CCSD(T) (5%) met our marks. The highest step of one atom's removal didn't predict the measured activation energies of eight whole etches of Si and SiO₂, and missed our mark. Three of those, all by halogens or their atoms, had a stage for which no path to a stable product was found, and the other five were off by 0.8 eV on average (about 80%). These checks, and any counts of repeated searches, are from calculations in our DFT code, another code. The quickest 26 of 28 steps that were searched afresh in both codes had the same sort of outcome, though in one a search found only a part of the path. Their r²SCAN+rVV10 barriers and other energies differed by a mean 0.018 eV (under 2%), and by at most 0.05 eV but for two reaction energies (0.13 and 0.28 eV), whose searches probably found different products. The other 2 weren't compared. RPBE has no dispersion term, so can put a state that dispersion binds, as it does a large adsorbed molecule, far too high. The methods' agreement is therefore also counted without it."}, {"for": ["HBr", "HCl", "HF", "H₂", "H₂O", "NH₃"], "about": "Plane-wave PAW DFT on slabs in VASP 6.6.1, with no zero-point terms. A learned potential proposed the structures, r²SCAN+rVV10 converged them, and any other method is a single point on those. Where 17 saddles from the same search were set against experiments, mostly for small molecules on silicon and metals, r²SCAN+rVV10's energy from the gas was off by 0.38 eV on average (70% of their mean size), and too low in 16. Against seven measured activation energies of eliminations from silanes, halodisilanes and germanes in the gas, r²SCAN+rVV10 with zero-point terms was off by 0.18 eV on average (8%), and missed our mark on the changes between like reactions (0.28 eV off, or about 100% of their mean size). On those molecules ωB97M-V (7%) and CCSD(T) (5%) met our marks. The highest step of one atom's removal didn't predict the measured activation energies of eight whole etches of Si and SiO₂, and missed our mark. Three of those, all by halogens or their atoms, had a stage for which no path to a stable product was found, and the other five were off by 0.8 eV on average (about 80%). These checks, and any counts of repeated searches, are from calculations in our DFT code, another code. The quickest 26 of 28 steps that were searched afresh in both codes had the same sort of outcome, though in one a search found only a part of the path. Their r²SCAN+rVV10 barriers and other energies differed by a mean 0.018 eV (under 2%), and by at most 0.05 eV but for two reaction energies (0.13 and 0.28 eV), whose searches probably found different products. The other 2 weren't compared. RPBE has no dispersion term, so can put a state that dispersion binds, as it does a large adsorbed molecule, far too high. The methods' agreement is therefore also counted without it. A value “on a cluster” is a hybrid's on the slab, corrected to the named method on a cluster that is cut from it, and so isn't independent of that hybrid's."}], "members": [{"member": "Br₂", "note": "No path was found. A search for the etchant's first reaction there has a record of its own."}, {"member": "Cl₂", "note": "No path was found. A search for the etchant's first reaction there has a record of its own."}, {"member": "F₂", "note": "No path was found. A search for the etchant's first reaction there has a record of its own. In the surface after the step F86 lies 2.0 Å under Si49, where it may not get directly from the gas."}, {"member": "HBr", "r²SCAN+rVV10": 2.1, "CCSD(T) on a cluster": 2.38, "HSE06-D3(BJ)": 2.14, "rev-vdW-DF2": 1.96, "RPBE": 2.44, "ωB97M-V on a cluster": 2.36}, {"member": "HCl", "r²SCAN+rVV10": 2.17, "CCSD(T) on a cluster": 2.49, "HSE06-D3(BJ)": 2.27, "rev-vdW-DF2": 2.03, "RPBE": 2.51, "ωB97M-V on a cluster": 2.44}, {"member": "HF", "r²SCAN+rVV10": 1.82, "CCSD(T) on a cluster": 2.16, "HSE06-D3(BJ)": 1.97, "rev-vdW-DF2": 1.75, "RPBE": 1.98, "ωB97M-V on a cluster": 2.0}, {"member": "H₂", "r²SCAN+rVV10": 2.74, "CCSD(T) on a cluster": 2.98, "HSE06-D3(BJ)": 2.7, "rev-vdW-DF2": 2.65, "RPBE": 2.75, "ωB97M-V on a cluster": 2.89}, {"member": "H₂O", "r²SCAN+rVV10": 1.47, "CCSD(T) on a cluster": 1.64, "HSE06-D3(BJ)": 1.47, "rev-vdW-DF2": 1.4, "RPBE": 1.69, "ωB97M-V on a cluster": 1.52}, {"member": "H₂O₂", "note": "No path was found. A search for the etchant's first reaction there has a record of its own."}, {"member": "NH₃", "r²SCAN+rVV10": 1.11, "CCSD(T) on a cluster": 1.35, "HSE06-D3(BJ)": 1.2, "rev-vdW-DF2": 1.06, "RPBE": 1.37, "ωB97M-V on a cluster": 1.3}], "agreement": {"margin": 0.03, "all methods but CCSD(T) on a cluster and RPBE and ωB97M-V on a cluster": {"on_each_member's_sign": {"agree": 6, "disagree": 0}, "on_each_pair's_order": {"agree": 15, "disagree": 0}}, "all methods": {"on_each_member's_sign": {"agree": 6, "disagree": 0}, "on_each_pair's_order": {"agree": 15, "disagree": 0}}, "HSE06-D3(BJ) against r²SCAN+rVV10": {"on_each_member's_sign": {"agree": 6, "disagree": 0}, "on_each_pair's_order": {"agree": 15, "disagree": 0}, "mean_difference": 0.0567, "mean_absolute_difference_as_percent_of_the_mean_size": 3.7, "mean_absolute_difference_in_changes_between_members_as_percent_of_their_mean_size": 12.3}, "rev-vdW-DF2 against r²SCAN+rVV10": {"on_each_member's_sign": {"agree": 6, "disagree": 0}, "on_each_pair's_order": {"agree": 15, "disagree": 0}, "mean_difference": -0.0933, "mean_absolute_difference_as_percent_of_the_mean_size": 4.9, "mean_absolute_difference_in_changes_between_members_as_percent_of_their_mean_size": 6.5}, "CCSD(T) on a cluster against r²SCAN+rVV10": {"on_each_member's_sign": {"agree": 6, "disagree": 0}, "on_each_pair's_order": {"agree": 15, "disagree": 0}, "mean_difference": 0.265, "mean_absolute_difference_as_percent_of_the_mean_size": 13.9, "mean_absolute_difference_in_changes_between_members_as_percent_of_their_mean_size": 10.7}, "RPBE against r²SCAN+rVV10": {"on_each_member's_sign": {"agree": 6, "disagree": 0}, "on_each_pair's_order": {"agree": 15, "disagree": 0}, "mean_difference": 0.222, "mean_absolute_difference_as_percent_of_the_mean_size": 11.7, "mean_absolute_difference_in_changes_between_members_as_percent_of_their_mean_size": 21.2}, "ωB97M-V on a cluster against r²SCAN+rVV10": {"on_each_member's_sign": {"agree": 6, "disagree": 0}, "on_each_pair's_order": {"agree": 15, "disagree": 0}, "mean_difference": 0.183, "mean_absolute_difference_as_percent_of_the_mean_size": 9.6, "mean_absolute_difference_in_changes_between_members_as_percent_of_their_mean_size": 13.7}}}, {"quantity": "the largest rise on the whole way from the reactants to the products, any desorption included, in eV", "methods_and_checks": [{"for": ["Br₂", "Cl₂", "F₂", "H₂O₂"], "about": "Plane-wave PAW DFT on slabs in VASP 6.6.1, with no zero-point terms. A learned potential proposed the structures, r²SCAN+rVV10 converged them, and any other method is a single point on those. Where 17 saddles from the same search were set against experiments, mostly for small molecules on silicon and metals, r²SCAN+rVV10's energy from the gas was off by 0.38 eV on average (70% of their mean size), and too low in 16. Against seven measured activation energies of eliminations from silanes, halodisilanes and germanes in the gas, r²SCAN+rVV10 with zero-point terms was off by 0.18 eV on average (8%), and missed our mark on the changes between like reactions (0.28 eV off, or about 100% of their mean size). On those molecules ωB97M-V (7%) and CCSD(T) (5%) met our marks. The highest step of one atom's removal didn't predict the measured activation energies of eight whole etches of Si and SiO₂, and missed our mark. Three of those, all by halogens or their atoms, had a stage for which no path to a stable product was found, and the other five were off by 0.8 eV on average (about 80%). These checks, and any counts of repeated searches, are from calculations in our DFT code, another code. The quickest 26 of 28 steps that were searched afresh in both codes had the same sort of outcome, though in one a search found only a part of the path. Their r²SCAN+rVV10 barriers and other energies differed by a mean 0.018 eV (under 2%), and by at most 0.05 eV but for two reaction energies (0.13 and 0.28 eV), whose searches probably found different products. The other 2 weren't compared. RPBE has no dispersion term, so can put a state that dispersion binds, as it does a large adsorbed molecule, far too high. The methods' agreement is therefore also counted without it."}, {"for": ["HBr", "HCl", "HF", "H₂", "H₂O", "NH₃"], "about": "Plane-wave PAW DFT on slabs in VASP 6.6.1, with no zero-point terms. A learned potential proposed the structures, r²SCAN+rVV10 converged them, and any other method is a single point on those. Where 17 saddles from the same search were set against experiments, mostly for small molecules on silicon and metals, r²SCAN+rVV10's energy from the gas was off by 0.38 eV on average (70% of their mean size), and too low in 16. Against seven measured activation energies of eliminations from silanes, halodisilanes and germanes in the gas, r²SCAN+rVV10 with zero-point terms was off by 0.18 eV on average (8%), and missed our mark on the changes between like reactions (0.28 eV off, or about 100% of their mean size). On those molecules ωB97M-V (7%) and CCSD(T) (5%) met our marks. The highest step of one atom's removal didn't predict the measured activation energies of eight whole etches of Si and SiO₂, and missed our mark. Three of those, all by halogens or their atoms, had a stage for which no path to a stable product was found, and the other five were off by 0.8 eV on average (about 80%). These checks, and any counts of repeated searches, are from calculations in our DFT code, another code. The quickest 26 of 28 steps that were searched afresh in both codes had the same sort of outcome, though in one a search found only a part of the path. Their r²SCAN+rVV10 barriers and other energies differed by a mean 0.018 eV (under 2%), and by at most 0.05 eV but for two reaction energies (0.13 and 0.28 eV), whose searches probably found different products. The other 2 weren't compared. RPBE has no dispersion term, so can put a state that dispersion binds, as it does a large adsorbed molecule, far too high. The methods' agreement is therefore also counted without it. A value “on a cluster” is a hybrid's on the slab, corrected to the named method on a cluster that is cut from it, and so isn't independent of that hybrid's."}], "members": [{"member": "Br₂", "note": "No path was found. A search for the etchant's first reaction there has a record of its own."}, {"member": "Cl₂", "note": "No path was found. A search for the etchant's first reaction there has a record of its own."}, {"member": "F₂", "note": "No path was found. A search for the etchant's first reaction there has a record of its own. In the surface after the step F86 lies 2.0 Å under Si49, where it may not get directly from the gas."}, {"member": "HBr", "r²SCAN+rVV10": 2.1, "CCSD(T) on a cluster": 2.38, "HSE06-D3(BJ)": 2.14, "rev-vdW-DF2": 1.96, "RPBE": 2.49, "ωB97M-V on a cluster": 2.36}, {"member": "HCl", "r²SCAN+rVV10": 2.17, "CCSD(T) on a cluster": 2.49, "HSE06-D3(BJ)": 2.27, "rev-vdW-DF2": 2.03, "RPBE": 2.55, "ωB97M-V on a cluster": 2.44}, {"member": "HF", "r²SCAN+rVV10": 1.82, "CCSD(T) on a cluster": 2.16, "HSE06-D3(BJ)": 1.97, "rev-vdW-DF2": 1.75, "RPBE": 1.98, "ωB97M-V on a cluster": 2.0}, {"member": "H₂", "r²SCAN+rVV10": 2.74, "CCSD(T) on a cluster": 2.98, "HSE06-D3(BJ)": 2.7, "rev-vdW-DF2": 2.65, "RPBE": 2.75, "ωB97M-V on a cluster": 2.89}, {"member": "H₂O", "r²SCAN+rVV10": 1.47, "CCSD(T) on a cluster": 1.64, "HSE06-D3(BJ)": 1.47, "rev-vdW-DF2": 1.4, "RPBE": 1.73, "ωB97M-V on a cluster": 1.52}, {"member": "H₂O₂", "note": "No path was found. A search for the etchant's first reaction there has a record of its own."}, {"member": "NH₃", "r²SCAN+rVV10": 1.11, "CCSD(T) on a cluster": 1.35, "HSE06-D3(BJ)": 1.2, "rev-vdW-DF2": 1.06, "RPBE": 1.42, "ωB97M-V on a cluster": 1.3}], "agreement": {"margin": 0.03, "all methods but CCSD(T) on a cluster and RPBE and ωB97M-V on a cluster": {"on_each_member's_sign": {"agree": 6, "disagree": 0}, "on_each_pair's_order": {"agree": 15, "disagree": 0}}, "all methods": {"on_each_member's_sign": {"agree": 6, "disagree": 0}, "on_each_pair's_order": {"agree": 15, "disagree": 0}}, "HSE06-D3(BJ) against r²SCAN+rVV10": {"on_each_member's_sign": {"agree": 6, "disagree": 0}, "on_each_pair's_order": {"agree": 15, "disagree": 0}, "mean_difference": 0.0567, "mean_absolute_difference_as_percent_of_the_mean_size": 3.7, "mean_absolute_difference_in_changes_between_members_as_percent_of_their_mean_size": 12.3}, "rev-vdW-DF2 against r²SCAN+rVV10": {"on_each_member's_sign": {"agree": 6, "disagree": 0}, "on_each_pair's_order": {"agree": 15, "disagree": 0}, "mean_difference": -0.0933, "mean_absolute_difference_as_percent_of_the_mean_size": 4.9, "mean_absolute_difference_in_changes_between_members_as_percent_of_their_mean_size": 6.5}, "CCSD(T) on a cluster against r²SCAN+rVV10": {"on_each_member's_sign": {"agree": 6, "disagree": 0}, "on_each_pair's_order": {"agree": 15, "disagree": 0}, "mean_difference": 0.265, "mean_absolute_difference_as_percent_of_the_mean_size": 13.9, "mean_absolute_difference_in_changes_between_members_as_percent_of_their_mean_size": 10.7}, "RPBE against r²SCAN+rVV10": {"on_each_member's_sign": {"agree": 6, "disagree": 0}, "on_each_pair's_order": {"agree": 15, "disagree": 0}, "mean_difference": 0.252, "mean_absolute_difference_as_percent_of_the_mean_size": 13.2, "mean_absolute_difference_in_changes_between_members_as_percent_of_their_mean_size": 24.8}, "ωB97M-V on a cluster against r²SCAN+rVV10": {"on_each_member's_sign": {"agree": 6, "disagree": 0}, "on_each_pair's_order": {"agree": 15, "disagree": 0}, "mean_difference": 0.183, "mean_absolute_difference_as_percent_of_the_mean_size": 9.6, "mean_absolute_difference_in_changes_between_members_as_percent_of_their_mean_size": 13.7}}}, {"quantity": "the saddle's energy from the gas, in eV", "methods_and_checks": [{"for": ["Br₂", "Cl₂", "F₂", "H₂O₂"], "about": "Plane-wave PAW DFT on slabs in VASP 6.6.1, with no zero-point terms. A learned potential proposed the structures, r²SCAN+rVV10 converged them, and any other method is a single point on those. Where 17 saddles from the same search were set against experiments, mostly for small molecules on silicon and metals, r²SCAN+rVV10's energy from the gas was off by 0.38 eV on average (70% of their mean size), and too low in 16. Against seven measured activation energies of eliminations from silanes, halodisilanes and germanes in the gas, r²SCAN+rVV10 with zero-point terms was off by 0.18 eV on average (8%), and missed our mark on the changes between like reactions (0.28 eV off, or about 100% of their mean size). On those molecules ωB97M-V (7%) and CCSD(T) (5%) met our marks. The highest step of one atom's removal didn't predict the measured activation energies of eight whole etches of Si and SiO₂, and missed our mark. Three of those, all by halogens or their atoms, had a stage for which no path to a stable product was found, and the other five were off by 0.8 eV on average (about 80%). These checks, and any counts of repeated searches, are from calculations in our DFT code, another code. The quickest 26 of 28 steps that were searched afresh in both codes had the same sort of outcome, though in one a search found only a part of the path. Their r²SCAN+rVV10 barriers and other energies differed by a mean 0.018 eV (under 2%), and by at most 0.05 eV but for two reaction energies (0.13 and 0.28 eV), whose searches probably found different products. The other 2 weren't compared. RPBE has no dispersion term, so can put a state that dispersion binds, as it does a large adsorbed molecule, far too high. The methods' agreement is therefore also counted without it."}, {"for": ["HBr", "HCl", "HF", "H₂", "H₂O", "NH₃"], "about": "Plane-wave PAW DFT on slabs in VASP 6.6.1, with no zero-point terms. A learned potential proposed the structures, r²SCAN+rVV10 converged them, and any other method is a single point on those. Where 17 saddles from the same search were set against experiments, mostly for small molecules on silicon and metals, r²SCAN+rVV10's energy from the gas was off by 0.38 eV on average (70% of their mean size), and too low in 16. Against seven measured activation energies of eliminations from silanes, halodisilanes and germanes in the gas, r²SCAN+rVV10 with zero-point terms was off by 0.18 eV on average (8%), and missed our mark on the changes between like reactions (0.28 eV off, or about 100% of their mean size). On those molecules ωB97M-V (7%) and CCSD(T) (5%) met our marks. The highest step of one atom's removal didn't predict the measured activation energies of eight whole etches of Si and SiO₂, and missed our mark. Three of those, all by halogens or their atoms, had a stage for which no path to a stable product was found, and the other five were off by 0.8 eV on average (about 80%). These checks, and any counts of repeated searches, are from calculations in our DFT code, another code. The quickest 26 of 28 steps that were searched afresh in both codes had the same sort of outcome, though in one a search found only a part of the path. Their r²SCAN+rVV10 barriers and other energies differed by a mean 0.018 eV (under 2%), and by at most 0.05 eV but for two reaction energies (0.13 and 0.28 eV), whose searches probably found different products. The other 2 weren't compared. RPBE has no dispersion term, so can put a state that dispersion binds, as it does a large adsorbed molecule, far too high. The methods' agreement is therefore also counted without it. A value “on a cluster” is a hybrid's on the slab, corrected to the named method on a cluster that is cut from it, and so isn't independent of that hybrid's."}], "members": [{"member": "Br₂", "note": "No path was found. A search for the etchant's first reaction there has a record of its own."}, {"member": "Cl₂", "note": "No path was found. A search for the etchant's first reaction there has a record of its own."}, {"member": "F₂", "note": "No path was found. A search for the etchant's first reaction there has a record of its own. In the surface after the step F86 lies 2.0 Å under Si49, where it may not get directly from the gas."}, {"member": "HBr", "r²SCAN+rVV10": 1.95, "CCSD(T) on a cluster": 2.22, "HSE06-D3(BJ)": 1.94, "rev-vdW-DF2": 1.79, "RPBE": 2.49, "ωB97M-V on a cluster": 2.22}, {"member": "HCl", "r²SCAN+rVV10": 2.03, "CCSD(T) on a cluster": 2.35, "HSE06-D3(BJ)": 2.1, "rev-vdW-DF2": 1.89, "RPBE": 2.55, "ωB97M-V on a cluster": 2.31}, {"member": "HF", "r²SCAN+rVV10": 1.69, "CCSD(T) on a cluster": 2.06, "HSE06-D3(BJ)": 1.84, "rev-vdW-DF2": 1.62, "RPBE": 1.98, "ωB97M-V on a cluster": 1.9}, {"member": "H₂", "r²SCAN+rVV10": 2.72, "CCSD(T) on a cluster": 2.93, "HSE06-D3(BJ)": 2.65, "rev-vdW-DF2": 2.61, "RPBE": 2.76, "ωB97M-V on a cluster": 2.84}, {"member": "H₂O", "r²SCAN+rVV10": 1.33, "CCSD(T) on a cluster": 1.53, "HSE06-D3(BJ)": 1.35, "rev-vdW-DF2": 1.27, "RPBE": 1.73, "ωB97M-V on a cluster": 1.4}, {"member": "H₂O₂", "note": "No path was found. A search for the etchant's first reaction there has a record of its own."}, {"member": "NH₃", "r²SCAN+rVV10": 0.97, "CCSD(T) on a cluster": 1.22, "HSE06-D3(BJ)": 1.06, "rev-vdW-DF2": 0.91, "RPBE": 1.42, "ωB97M-V on a cluster": 1.15}], "agreement": {"margin": 0.03, "all methods but CCSD(T) on a cluster and RPBE and ωB97M-V on a cluster": {"on_each_member's_sign": {"agree": 6, "disagree": 0}, "on_each_pair's_order": {"agree": 15, "disagree": 0}}, "all methods": {"on_each_member's_sign": {"agree": 6, "disagree": 0}, "on_each_pair's_order": {"agree": 15, "disagree": 0}}, "HSE06-D3(BJ) against r²SCAN+rVV10": {"on_each_member's_sign": {"agree": 6, "disagree": 0}, "on_each_pair's_order": {"agree": 15, "disagree": 0}, "mean_difference": 0.0417, "mean_absolute_difference_as_percent_of_the_mean_size": 3.8, "mean_absolute_difference_in_changes_between_members_as_percent_of_their_mean_size": 13.1}, "rev-vdW-DF2 against r²SCAN+rVV10": {"on_each_member's_sign": {"agree": 6, "disagree": 0}, "on_each_pair's_order": {"agree": 15, "disagree": 0}, "mean_difference": -0.1, "mean_absolute_difference_as_percent_of_the_mean_size": 5.6, "mean_absolute_difference_in_changes_between_members_as_percent_of_their_mean_size": 7.0}, "CCSD(T) on a cluster against r²SCAN+rVV10": {"on_each_member's_sign": {"agree": 6, "disagree": 0}, "on_each_pair's_order": {"agree": 15, "disagree": 0}, "mean_difference": 0.27, "mean_absolute_difference_as_percent_of_the_mean_size": 15.2, "mean_absolute_difference_in_changes_between_members_as_percent_of_their_mean_size": 10.8}, "RPBE against r²SCAN+rVV10": {"on_each_member's_sign": {"agree": 6, "disagree": 0}, "on_each_pair's_order": {"agree": 15, "disagree": 0}, "mean_difference": 0.373, "mean_absolute_difference_as_percent_of_the_mean_size": 21.0, "mean_absolute_difference_in_changes_between_members_as_percent_of_their_mean_size": 29.2}, "ωB97M-V on a cluster against r²SCAN+rVV10": {"on_each_member's_sign": {"agree": 6, "disagree": 0}, "on_each_pair's_order": {"agree": 15, "disagree": 0}, "mean_difference": 0.188, "mean_absolute_difference_as_percent_of_the_mean_size": 10.6, "mean_absolute_difference_in_changes_between_members_as_percent_of_their_mean_size": 13.8}}}, {"quantity": "the reaction energy, in eV", "methods_and_checks": [{"for": ["Br₂", "Cl₂", "F₂", "H₂O₂"], "about": "Plane-wave PAW DFT on slabs in VASP 6.6.1, with no zero-point terms. A learned potential proposed the structures, r²SCAN+rVV10 converged them, and any other method is a single point on those. Where 17 saddles from the same search were set against experiments, mostly for small molecules on silicon and metals, r²SCAN+rVV10's energy from the gas was off by 0.38 eV on average (70% of their mean size), and too low in 16. Against seven measured activation energies of eliminations from silanes, halodisilanes and germanes in the gas, r²SCAN+rVV10 with zero-point terms was off by 0.18 eV on average (8%), and missed our mark on the changes between like reactions (0.28 eV off, or about 100% of their mean size). On those molecules ωB97M-V (7%) and CCSD(T) (5%) met our marks. The highest step of one atom's removal didn't predict the measured activation energies of eight whole etches of Si and SiO₂, and missed our mark. Three of those, all by halogens or their atoms, had a stage for which no path to a stable product was found, and the other five were off by 0.8 eV on average (about 80%). These checks, and any counts of repeated searches, are from calculations in our DFT code, another code. The quickest 26 of 28 steps that were searched afresh in both codes had the same sort of outcome, though in one a search found only a part of the path. Their r²SCAN+rVV10 barriers and other energies differed by a mean 0.018 eV (under 2%), and by at most 0.05 eV but for two reaction energies (0.13 and 0.28 eV), whose searches probably found different products. The other 2 weren't compared. RPBE has no dispersion term, so can put a state that dispersion binds, as it does a large adsorbed molecule, far too high. The methods' agreement is therefore also counted without it."}, {"for": ["HBr", "HCl", "HF", "H₂", "H₂O", "NH₃"], "about": "Plane-wave PAW DFT on slabs in VASP 6.6.1, with no zero-point terms. A learned potential proposed the structures, r²SCAN+rVV10 converged them, and any other method is a single point on those. Where 17 saddles from the same search were set against experiments, mostly for small molecules on silicon and metals, r²SCAN+rVV10's energy from the gas was off by 0.38 eV on average (70% of their mean size), and too low in 16. Against seven measured activation energies of eliminations from silanes, halodisilanes and germanes in the gas, r²SCAN+rVV10 with zero-point terms was off by 0.18 eV on average (8%), and missed our mark on the changes between like reactions (0.28 eV off, or about 100% of their mean size). On those molecules ωB97M-V (7%) and CCSD(T) (5%) met our marks. The highest step of one atom's removal didn't predict the measured activation energies of eight whole etches of Si and SiO₂, and missed our mark. Three of those, all by halogens or their atoms, had a stage for which no path to a stable product was found, and the other five were off by 0.8 eV on average (about 80%). These checks, and any counts of repeated searches, are from calculations in our DFT code, another code. The quickest 26 of 28 steps that were searched afresh in both codes had the same sort of outcome, though in one a search found only a part of the path. Their r²SCAN+rVV10 barriers and other energies differed by a mean 0.018 eV (under 2%), and by at most 0.05 eV but for two reaction energies (0.13 and 0.28 eV), whose searches probably found different products. The other 2 weren't compared. RPBE has no dispersion term, so can put a state that dispersion binds, as it does a large adsorbed molecule, far too high. The methods' agreement is therefore also counted without it. A value “on a cluster” is a hybrid's on the slab, corrected to the named method on a cluster that is cut from it, and so isn't independent of that hybrid's."}], "members": [{"member": "Br₂", "note": "Its own record lists a doubt. A search for the etchant's first reaction there has a record of its own.", "r²SCAN+rVV10": -1.57, "HSE06-D3(BJ)": -1.65, "rev-vdW-DF2": -1.49, "RPBE": -0.65}, {"member": "Cl₂", "note": "Its own record lists a doubt. A search for the etchant's first reaction there has a record of its own.", "r²SCAN+rVV10": -2.51, "HSE06-D3(BJ)": -2.43, "rev-vdW-DF2": -2.36, "RPBE": -1.63}, {"member": "F₂", "note": "Its own record lists a doubt. A search for the etchant's first reaction there has a record of its own. In the surface after the step F86 lies 2.0 Å under Si49, where it may not get directly from the gas.", "r²SCAN+rVV10": -7.2, "HSE06-D3(BJ)": -6.91, "rev-vdW-DF2": -6.85, "RPBE": -6.41}, {"member": "HBr", "r²SCAN+rVV10": -0.44, "CCSD(T) on a cluster": -0.42, "HSE06-D3(BJ)": -0.42, "rev-vdW-DF2": -0.44, "RPBE": 0.02, "ωB97M-V on a cluster": -0.51}, {"member": "HCl", "r²SCAN+rVV10": -0.4, "CCSD(T) on a cluster": -0.34, "HSE06-D3(BJ)": -0.32, "rev-vdW-DF2": -0.39, "RPBE": 0.01, "ωB97M-V on a cluster": -0.45}, {"member": "HF", "r²SCAN+rVV10": -0.65, "CCSD(T) on a cluster": -0.56, "HSE06-D3(BJ)": -0.42, "rev-vdW-DF2": -0.58, "RPBE": -0.34, "ωB97M-V on a cluster": -0.64}, {"member": "H₂", "r²SCAN+rVV10": 0.41, "CCSD(T) on a cluster": 0.42, "HSE06-D3(BJ)": 0.45, "rev-vdW-DF2": 0.43, "RPBE": 0.53, "ωB97M-V on a cluster": 0.34}, {"member": "H₂O", "note": "It's to the lowest product found. The path's own is -0.21 eV in r²SCAN+rVV10. ", "r²SCAN+rVV10": -0.28, "HSE06-D3(BJ)": -0.1, "rev-vdW-DF2": -0.24, "RPBE": 0.05}, {"member": "H₂O₂", "note": "Its own record lists a doubt. A search for the etchant's first reaction there has a record of its own.", "r²SCAN+rVV10": -4.44, "HSE06-D3(BJ)": -4.19, "rev-vdW-DF2": -4.16, "RPBE": -3.53}, {"member": "NH₃", "note": "It's to the lowest product found. The path's own is +0.21 eV in r²SCAN+rVV10.", "r²SCAN+rVV10": 0.16, "HSE06-D3(BJ)": 0.28, "rev-vdW-DF2": 0.18, "RPBE": 0.58}], "agreement": {"margin": 0.03, "all methods but RPBE and CCSD(T) on a cluster and ωB97M-V on a cluster": {"on_each_member's_sign": {"agree": 10, "disagree": 0}, "on_each_pair's_order": {"agree": 44, "disagree": 0, "too_close_to_tell": 1}}, "all methods": {"on_each_member's_sign": {"agree": 7, "disagree": 1, "too_close_to_tell": 2}, "on_each_pair's_order": {"agree": 41, "disagree": 1, "too_close_to_tell": 3}}, "HSE06-D3(BJ) against r²SCAN+rVV10": {"on_each_member's_sign": {"agree": 10, "disagree": 0}, "on_each_pair's_order": {"agree": 44, "disagree": 0, "too_close_to_tell": 1}, "mean_difference": 0.121, "mean_absolute_difference_as_percent_of_the_mean_size": 7.6, "mean_absolute_difference_in_changes_between_members_as_percent_of_their_mean_size": 5.4}, "rev-vdW-DF2 against r²SCAN+rVV10": {"on_each_member's_sign": {"agree": 10, "disagree": 0}, "on_each_pair's_order": {"agree": 45, "disagree": 0}, "mean_difference": 0.102, "mean_absolute_difference_as_percent_of_the_mean_size": 5.6, "mean_absolute_difference_in_changes_between_members_as_percent_of_their_mean_size": 5.1}, "RPBE against r²SCAN+rVV10": {"on_each_member's_sign": {"agree": 7, "disagree": 1, "too_close_to_tell": 2}, "on_each_pair's_order": {"agree": 42, "disagree": 1, "too_close_to_tell": 2}, "mean_difference": 0.555, "mean_absolute_difference_as_percent_of_the_mean_size": 30.7, "mean_absolute_difference_in_changes_between_members_as_percent_of_their_mean_size": 13.3}, "CCSD(T) on a cluster against r²SCAN+rVV10": {"on_each_member's_sign": {"agree": 4, "disagree": 0}, "on_each_pair's_order": {"agree": 6, "disagree": 0}, "mean_difference": 0.045, "mean_absolute_difference_as_percent_of_the_mean_size": 9.5, "mean_absolute_difference_in_changes_between_members_as_percent_of_their_mean_size": 8.7}, "ωB97M-V on a cluster against r²SCAN+rVV10": {"on_each_member's_sign": {"agree": 4, "disagree": 0}, "on_each_pair's_order": {"agree": 6, "disagree": 0}, "mean_difference": -0.045, "mean_absolute_difference_as_percent_of_the_mean_size": 10.5, "mean_absolute_difference_in_changes_between_members_as_percent_of_their_mean_size": 8.1}}}, {"quantity": "the adsorption energy, in eV", "methods_and_checks": ["Plane-wave PAW DFT on slabs in VASP 6.6.1, with no zero-point terms. A learned potential proposed the structures, r²SCAN+rVV10 converged them, and any other method is a single point on those. Where 17 saddles from the same search were set against experiments, mostly for small molecules on silicon and metals, r²SCAN+rVV10's energy from the gas was off by 0.38 eV on average (70% of their mean size), and too low in 16. Against seven measured activation energies of eliminations from silanes, halodisilanes and germanes in the gas, r²SCAN+rVV10 with zero-point terms was off by 0.18 eV on average (8%), and missed our mark on the changes between like reactions (0.28 eV off, or about 100% of their mean size). On those molecules ωB97M-V (7%) and CCSD(T) (5%) met our marks. The highest step of one atom's removal didn't predict the measured activation energies of eight whole etches of Si and SiO₂, and missed our mark. Three of those, all by halogens or their atoms, had a stage for which no path to a stable product was found, and the other five were off by 0.8 eV on average (about 80%). These checks, and any counts of repeated searches, are from calculations in our DFT code, another code. The quickest 26 of 28 steps that were searched afresh in both codes had the same sort of outcome, though in one a search found only a part of the path. Their r²SCAN+rVV10 barriers and other energies differed by a mean 0.018 eV (under 2%), and by at most 0.05 eV but for two reaction energies (0.13 and 0.28 eV), whose searches probably found different products. The other 2 weren't compared. RPBE has no dispersion term, so can put a state that dispersion binds, as it does a large adsorbed molecule, far too high. The methods' agreement is therefore also counted without it. A value “on a cluster” is a hybrid's on the slab, corrected to the named method on a cluster that is cut from it, and so isn't independent of that hybrid's."], "members": [{"member": "HBr", "r²SCAN+rVV10": -0.14, "CCSD(T) on a cluster": -0.15, "HSE06-D3(BJ)": -0.2, "rev-vdW-DF2": -0.16, "RPBE": 0.05, "ωB97M-V on a cluster": -0.15}, {"member": "HCl", "r²SCAN+rVV10": -0.13, "CCSD(T) on a cluster": -0.14, "HSE06-D3(BJ)": -0.17, "rev-vdW-DF2": -0.15, "RPBE": 0.03, "ωB97M-V on a cluster": -0.14}, {"member": "HF", "r²SCAN+rVV10": -0.14, "CCSD(T) on a cluster": -0.1, "HSE06-D3(BJ)": -0.12, "rev-vdW-DF2": -0.13, "RPBE": 0.0, "ωB97M-V on a cluster": -0.1}, {"member": "H₂", "r²SCAN+rVV10": -0.02, "CCSD(T) on a cluster": -0.05, "HSE06-D3(BJ)": -0.05, "rev-vdW-DF2": -0.04, "RPBE": 0.01, "ωB97M-V on a cluster": -0.04}, {"member": "H₂O", "r²SCAN+rVV10": -0.14, "CCSD(T) on a cluster": -0.12, "HSE06-D3(BJ)": -0.13, "rev-vdW-DF2": -0.13, "RPBE": 0.05, "ωB97M-V on a cluster": -0.12}, {"member": "NH₃", "r²SCAN+rVV10": -0.14, "CCSD(T) on a cluster": -0.13, "HSE06-D3(BJ)": -0.14, "rev-vdW-DF2": -0.14, "RPBE": 0.04, "ωB97M-V on a cluster": -0.15}], "agreement": {"margin": 0.03, "all methods but CCSD(T) on a cluster and RPBE and ωB97M-V on a cluster": {"on_each_member's_sign": {"agree": 5, "disagree": 0, "too_close_to_tell": 1}, "on_each_pair's_order": {"agree": 5, "disagree": 0, "too_close_to_tell": 10}}, "all methods": {"on_each_member's_sign": {"agree": 0, "disagree": 3, "too_close_to_tell": 3}, "on_each_pair's_order": {"agree": 0, "disagree": 4, "too_close_to_tell": 11}}, "HSE06-D3(BJ) against r²SCAN+rVV10": {"on_each_member's_sign": {"agree": 5, "disagree": 0, "too_close_to_tell": 1}, "on_each_pair's_order": {"agree": 5, "disagree": 0, "too_close_to_tell": 10}, "mean_difference": -0.0167, "mean_absolute_difference_as_percent_of_the_mean_size": 22.5, "mean_absolute_difference_in_changes_between_members_as_percent_of_their_mean_size": 92.1}, "rev-vdW-DF2 against r²SCAN+rVV10": {"on_each_member's_sign": {"agree": 5, "disagree": 0, "too_close_to_tell": 1}, "on_each_pair's_order": {"agree": 5, "disagree": 0, "too_close_to_tell": 10}, "mean_difference": -0.00667, "mean_absolute_difference_as_percent_of_the_mean_size": 11.3, "mean_absolute_difference_in_changes_between_members_as_percent_of_their_mean_size": 41.3}, "CCSD(T) on a cluster against r²SCAN+rVV10": {"on_each_member's_sign": {"agree": 5, "disagree": 0, "too_close_to_tell": 1}, "on_each_pair's_order": {"agree": 5, "disagree": 0, "too_close_to_tell": 10}, "mean_difference": 0.00333, "mean_absolute_difference_as_percent_of_the_mean_size": 16.9, "mean_absolute_difference_in_changes_between_members_as_percent_of_their_mean_size": 73.0}, "RPBE against r²SCAN+rVV10": {"on_each_member's_sign": {"agree": 0, "disagree": 3, "too_close_to_tell": 3}, "on_each_pair's_order": {"agree": 0, "disagree": 2, "too_close_to_tell": 13}, "mean_difference": 0.148, "mean_absolute_difference_as_percent_of_the_mean_size": 125.4, "mean_absolute_difference_in_changes_between_members_as_percent_of_their_mean_size": 154.0}, "ωB97M-V on a cluster against r²SCAN+rVV10": {"on_each_member's_sign": {"agree": 5, "disagree": 0, "too_close_to_tell": 1}, "on_each_pair's_order": {"agree": 5, "disagree": 0, "too_close_to_tell": 10}, "mean_difference": 0.00167, "mean_absolute_difference_as_percent_of_the_mean_size": 15.5, "mean_absolute_difference_in_changes_between_members_as_percent_of_their_mean_size": 61.9}}}]}